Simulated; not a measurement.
{"formula": "TlAg6F12", "space_group": "R-3", "property": "magnetic ground state among collinear orders", "method": {"name": "r²SCAN", "program": "dft", "known_error": "On insulators without a U in our tests, it told rightly whether a magnet has a net moment or is an antiferromagnet in 124 of 135, missed measured ordered moments by 0.4 μB on average, and gave an order to 9 of 22 that really have none. Its competing phases and elements may have used any of our builds. Put on one zero, their energies agreed within 0.13 meV per atom in nine of ten, but about one magnetic run in fifty ended in another state."}, "notes": ["The moments are spins alone, and a site's is that within a sphere whose radius is about 0.4 of its atom's shortest bond.", "A label such as F1 counts that element's sites, in the structure's order.", "The values with spin–orbit coupling rest on a further run, with no atom moved and the spins started along c. All the others leave it out."], "caution": "Some of these results are doubtful; see the notes after them.", "values": {"magnetic_order": "ferromagnetic", "kind_of_order_is_decided_in_this_method": true, "net_moment_μB_per_formula_unit": 3.0, "magnetisation_T": 0.12, "site_moments_μB": {"Ag": 0.32, "F1": 0.13, "F2": 0.04}, "with_spin_orbit": {"sizes_of_spin_moments_μB": {"Ag": 0.31}, "net_spin_moment_μB_per_formula_unit": 2.94}, "without_it_on_the_same_k_points": {"sizes_of_spin_moments_μB": {"Ag": 0.32}, "net_spin_moment_μB_per_formula_unit": 3.0}, "list_of_orders": [{"order": "parallel spins", "energy_meV_per_magnetic_atom": 0}, {"order": "spins opposed in 1/3 of the Ag–Ag pairs at 3.68 Å and half at 3.70 Å", "energy_meV_per_magnetic_atom": 3.0}, {"order": "spins opposed in 4/9 of the Ag–Ag pairs at 3.68 Å and 1/3 at 3.70 Å", "energy_meV_per_magnetic_atom": 3.5}, {"order": "spins opposed in 2/3 of the Ag–Ag pairs at 3.68 Å and all at 3.70 Å", "energy_meV_per_magnetic_atom": 5.2}, {"order": "spins opposed in all of the Ag–Ag pairs at 3.68 Å and none at 3.70 Å", "energy_meV_per_magnetic_atom": 47}]}, "structure": {"cell": {"a": 10.231, "c": 9.505}, "sites": [["Tl", "3a", 0, 0, 0], ["Ag", "18f", 0.0386, 0.2523, 0.6481], ["F", "18f", 0.012, 0.2254, 0.3954], ["F", "18f", 0.0353, 0.1941, 0.8783]], "relaxed_in": "r²SCAN", "starting_structure": "a calculated one from the Alexandria database"}, "ground_state": {"method": "r²SCAN", "program": "dft", "energy_above_hull_meV_per_atom": 18}, "notes_on_the_results": {"notes": ["By their coarse meshes of k-points, the list's energies can be several meV off.", "This is the lowest state found from 15 collinear starts. The list's distances and energies, per Ag, are from rougher runs with fewer k-points, on the structure relaxed from parallel spins. With the full k-points, and relaxed only where that promised a gain, the best other state of short period (spins opposed in 4/9 of the pairs at 3.68 Å and 1/3 at 3.70 Å) lies 3.5 meV per Ag higher. An order that turns over less often, as with two layers up and two down, or unevenly, as with one spin in four, lies closer to parallel spins, at +3.0 meV per Ag with the full k-points, but isn't counted as the best other state. The list leaves out further states, from +14.8 up.", "Without a U, the gap in r²SCAN of a compound with moments on an open d shell can be several times too narrow."]}}